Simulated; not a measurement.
{"formula": "SbSeI", "space_group": "Pnma", "property": "relaxed structure and ground state", "method": {"name": "BEEF-vdW", "program": "VASP 6.6.1", "in_general": "The crystal is relaxed with density functional theory in VASP, a plane-wave PAW code, using BEEF-vdW, a nonlocal van der Waals functional that was trained on molecules, solids and surfaces, with spin. DFT starts from a learned potential's guess (PET-MAD or PET-OMat) where that lies near the starting structure, and from the starting structure too where the guess goes far. A few collinear magnetic orders are tried wherever a moment survives, and the relaxation keeps the starting symmetry unless such an order lowers it. All this is at 0 K, for perfectly ordered crystals, without zero-point energy, spin–orbit coupling or a Hubbard U. VASP gives the energies, forces and stresses, and our own optimiser moves the atoms and the cell, with the stress corrected for the finite cutoff.", "caveats": ["Spin–orbit coupling, which is left out, may narrow this gap. In our tests on 207 iodides, pooled over methods from PBE and r²SCAN to hybrids and G₀W₀, it took 0.2 eV off the gap in the median, and up to 0.5."]}, "structure": {"cell": {"a": 9.267, "b": 4.229, "c": 11.218}, "sites": [["Sb", "4c", 0.099, 0.25, 0.1279], ["Se", "4c", 0.336, 0.25, 0.4644], ["I", "4c", 0.0282, 0.25, 0.6867]], "relaxed_in": "BEEF-vdW", "starting_structure": "a measured one from the Crystallography Open Database", "before_relaxation": {"space_group": "Pnma", "cell": {"a": 8.698, "b": 4.127, "c": 10.412}, "sites": [["Sb", "4c", 0.1183, 0.25, 0.1285], ["Se", "4c", 0.3346, 0.25, 0.4518], ["I", "4c", 0.0156, 0.25, 0.6735]]}}, "values": {"volume_Å3_per_atom": 36.64, "density_g_per_cm3": 4.95, "formation_energy_eV_per_atom": -0.329, "band_gap_eV": 1.45, "least_direct_gap_eV": 1.49, "magnetic_order": "none"}, "measured": ["Measured at an unlisted temperature: a = 8.698 Å, b = 4.127 Å and c = 10.412 Å (Ibanez et al., Journal of Solid State Chemistry, 1983; COD 1008204). The relaxed volume is 17.6% larger. In the measured cell, the relaxed fractional coordinates put every atom within 0.18 Å of its measured place."], "notes_on_the_results": {"notes": ["Relaxed SbSeI: space group Pnma, 12 atoms in the primitive cell, 36.64 Å³ per atom, 4.95 g/cm³", "Neighbours: Sb has 3 Se (1 at 2.65 and 2 at 2.86 Å) and 2 I at 3.19 Å. Se has 3 Sb (1 at 2.65 and 2 at 2.86 Å). I has 2 Sb at 3.19 Å (83° apart).", "The strongest bonds, judged by their lengths, form chains, and the shortest contact between those is Se–I at 3.79 Å.", "Formation energy: −0.329 eV per atom, from rhombohedral Sb (space group R-3m), trigonal Se (space group P3_121) and solid I₂ (space group Cmce).", "Magnetism: no moments survive from a start with parallel spins.", "Band gap (BEEF-vdW): 1.45 eV, indirect, from a point near k = (0.39, 0.02, 0.06) to the zone-boundary point k = (0.5, 0, 0.5). At their nearest, the two edges' k-points lie 0.26 Å⁻¹ apart. The least direct gap is 1.49 eV, at a point near k = (0.28, 0, 0.34). Spin–orbit coupling, which is left out, may narrow this gap. In our tests on 207 iodides, pooled over methods from PBE and r²SCAN to hybrids and G₀W₀, it took 0.2 eV off the gap in the median, and up to 0.5. Here k is in the reciprocal axes of the conventional cell."]}, "run_times": {"this_calculation": ["VASP, BEEF-vdW single point (12 atoms, 12 k-points, spin-polarised, light settings): 2.4 min on 16 vCPUs (AMD EPYC).", "The learned potential PET-OMat, finite-difference Hessian to precondition DFT's relaxation, 2 runs (12 atoms): 13 to 15 s each on 4 vCPUs (Intel Xeon).", "VASP, BEEF-vdW relaxation, 2 runs (12 atoms): 5.5 min (12 k-points, 4 steps) and 5.8 min (60 k-points, 3 steps) on 16 vCPUs (AMD EPYC).", "VASP, BEEF-vdW single point with band energies (12 atoms, 24 k-points, bands at 113 k-points): 8.5 min on 16 vCPUs (AMD EPYC).", "Together these used 6.0 vCPU-hours."]}}